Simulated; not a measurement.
{"reaction": "La(OEt)3 + NH3 → La(NH2)(OEt)2 + EtOH", "what": "Exchange of OEt in triethoxolanthanum with NH3, in the gas", "ligands": {"OEt": "ethoxo", "NH2": "amido"}, "about": "Each species is calculated as one uncharged molecule in vacuum, in its lowest form found, whatever its form in a real solid, liquid or vapour. Molecules are chosen to fill series, and some have never been made.", "series": ["Exchange of OEt in M(OEt)3 with NH3, in the gas", "Exchange of X in LaX3 with NH3, in the gas"], "method": {"program": "The DFT code, in Gaussian basis sets, with all electrons and scalar relativity (X2C).", "structures": "Shapes, conformers and spins were searched with the learned potential OrbMol-v2. The lowest few of each spin were then relaxed in PBE0-D3(BJ), which also gave the harmonic vibrations. That used x2c-TZVPPall on C and H, and the energies' basis on other atoms.", "energies": "Single points on those structures, each with a search for lower electronic states, in x2c-TZVPPall (quadruple zeta from K on) with added diffuse functions, and with no counterpoise correction. Open shells are unrestricted, and so is a singlet where that lowers it. Each species has the spin that is lowest in ωB97M-V, which is the main method. ωB97M(2) is a double hybrid.", "CCSD(T)": "On restricted Hartree–Fock orbitals, in x2c-TZVPPall, plus MP2's change on going to x2c-QZVPPall with added diffuse functions. Hf to Hg instead have cc-pwCVTZ-PP and cc-pwCVQZ-PP, with core potentials. The valence is correlated, with any shells just under it, and the rest is frozen. It isn't extrapolated to a complete basis.", "thermal_terms": "An ideal gas at 1 bar, of rigid rotors with PBE0-D3(BJ)'s unscaled harmonic vibrations. The entropy of modes under about 100 cm⁻¹ is damped by Grimme's formula. Only one conformer counts, so entropies and free energies of floppy molecules are rough. All the methods share these terms, and the spin–orbit shift.", "charges_and_bond_orders": "Intrinsic charges and spin populations come from the DFT code's own form of intrinsic atomic orbitals, and bond orders are Wiberg–Mayer indices in similar orbitals.", "spin_orbit_coupling": "Its shift is that of self-consistent two-component PBE0, in a triple-zeta basis with spin–orbit core potentials on heavy atoms. A light degenerate radical has its first-order lowering instead, and a free F, Cl or Br atom has its hydride's shift plus that lowering (an atom's from the DFT code's built-in PBE atom)."}, "check_against_measurements": "This reaction counts as unchecked, as the check had too few cases like it. On 30 measured exchange enthalpies (nearly all the mean, per ligand, of replacing all of a centre's halides, methyls or hydrides with HF or water), ωB97M-V is off by a mean of 5 kJ/mol (11%), and passes the marks that were set beforehand.", "check_of_the_search": "Of 139 random reactions that were searched again, with 2.5 times the effort and other random starts, 0 of 263 species and 2 of 32 saddles came out over 4 kJ/mol lower. The largest fall in a barrier was 41 kJ/mol (13%). The reaction enthalpies moved by a mean of 0.1 kJ/mol (0.04%). That leaves out 1 whose repeat hadn't ended.", "products_less_reactants": {"enthalpy_at_298_K_kJ_per_mol": {"ωB97M-V": 86.4, "PBE0-D3(BJ)": 86.5, "r²SCAN-D4": 90.2, "ωB97M(2)": 88.5, "CCSD(T)": 86.7}, "agreement": "The 5 values agree on its sign. They span 4 kJ/mol, or 4% of ωB97M-V's.", "its_parts_kJ_per_mol": {"ωB97M-V electronic energy": 88.9, "spin–orbit shift": 0.0, "PBE0-D3(BJ) zero-point energy": -0.1, "heating to 298 K": -2.4}, "PBE0-D3(BJ)_entropy_at_298_K_J_per_mol_K": 26, "ωB97M-V_Gibbs_energy_at_1_bar_kJ_per_mol": {"298 K": 79, "500 K": 71, "700 K": 63}, "D3(BJ)_dispersion's_part_of_PBE0's_value_kJ_per_mol": 3.8}, "barrier": {"path": "One step, in the reactant's spin, in which one molecule of the co-reactant binds to the centre, and passes a hydrogen to the leaving ligand's donor atom. No other mechanism was searched, and one may be faster. Any complex of the two reactants isn't calculated here. Where a Lewis acid meets a base such as NH3 or H2O, the barrier from their complex can be higher by 100 kJ/mol or more.", "search": "It's the lowest found in 48 tries with the learned potential OrbMol-v2, refined in PBE0-D3(BJ). It was followed downhill to both sides in PBE0-D3(BJ) too. ", "check_against_measurements": "This kind of step is unchecked, as the check had no such case. A check on 9 measured activation energies (of β-hydride elimination from alkyls of B, Al and Ga, and of the decay of SiH4, Si2H6 and GeH4) missed its marks, as only 5 gave a saddle in PBE0. With ωB97M-V added for such saddles, 9 of the same cases give one, and ωB97M-V is off by a mean of 10 kJ/mol (6.3%), and most on Si2H6, whose saddle lies under its products. Its changes between like molecules are 83% off, and too few are clear for a verdict.", "notes": ["The saddle lies below the separate reactants, which first bind to each other.", "In enthalpy the saddle lies below the separate products, so parting those takes more than this barrier."], "from_the_separate_reactants_to_the_saddle_without_tunnelling": {"enthalpy_at_298_K_kJ_per_mol": {"ωB97M-V": -5.3, "PBE0-D3(BJ)": -8.4, "r²SCAN-D4": -3.9, "ωB97M(2)": -5.1, "CCSD(T)": -8.7}, "agreement": "The 5 values leave its sign open, as at least one is within 4 kJ/mol of zero. They span 5 kJ/mol, or 89% of ωB97M-V's.", "its_parts_kJ_per_mol": {"ωB97M-V electronic energy": -0.8, "spin–orbit shift": 0.2, "PBE0-D3(BJ) zero-point energy": -0.6, "heating to 298 K": -4.1}, "PBE0-D3(BJ)_entropy_at_298_K_J_per_mol_K": -158, "ωB97M-V_Gibbs_energy_at_1_bar_kJ_per_mol": {"298 K": 42, "500 K": 75, "700 K": 108}, "D3(BJ)_dispersion's_part_of_PBE0's_value_kJ_per_mol": -8.2}, "saddle_in_PBE0-D3(BJ)": {"imaginary_wavenumber_cm⁻¹": 153, "breaking": [{"bond": "N–H", "length_Å": 1.533, "order": 0.29}, {"bond": "La–O", "length_Å": 2.523, "order": 0.33}], "forming": [{"bond": "O–H", "length_Å": 1.072, "order": 0.54}, {"bond": "La–N", "length_Å": 2.453, "order": 0.6}], "moving_hydrogen's_intrinsic_charge_e": 0.35, "centre's_intrinsic_charge_e": 1.3, "atoms_Å": "La 0.000 0.000 0.000; C -2.240 0.697 3.663; C -1.405 1.625 2.803; O -0.924 0.982 1.669; H -2.615 1.214 4.550; H -1.646 -0.158 3.992; H -3.096 0.321 3.098; H -2.013 2.493 2.511; H -0.569 2.018 3.400; C -2.181 -3.067 1.369; C -2.265 -2.913 -0.132; O -1.187 -2.140 -0.613; H -2.245 -2.095 1.866; H -2.996 -3.690 1.742; H -1.239 -3.540 1.654; H -3.213 -2.436 -0.409; H -2.246 -3.898 -0.613; C 3.982 1.444 0.539; C 3.499 0.328 -0.367; O 2.123 0.152 -0.289; H 5.066 1.567 0.466; H 3.731 1.228 1.580; H 3.510 2.390 0.265; H 4.012 -0.606 -0.096; H 3.791 0.550 -1.404; N -1.396 -0.048 -2.017; H -1.470 -1.437 -1.372; H -2.303 0.401 -2.082; H -1.045 -0.086 -2.967"}}, "rates": {"method": "Transition-state theory for this one path, with no tunnelling or recrossing, for a free precursor molecule in 100 Pa of the co-reactant. It's capped where the step or its reverse would outrun the collisions of hard spheres 5 Å across. Where the two bind by over about 90 kJ/mol, most of the precursor can be held as their complex, and reacts more slowly than this. It's the forward rate alone, in the high-pressure limit, so a small molecule at a reactor's pressure can be far slower, and a surface far faster. The rates aren't checked against measurements, and an error of 10 kJ/mol changes one 8-fold at 300 °C. The methods share their entropies, whose error can be tenfold too, and isn't in the spread.", "200 °C": {"log10_of_the_rate_per_s": {"ωB97M-V": -1.2, "PBE0-D3(BJ)": -1.2, "r²SCAN-D4": -1.6, "ωB97M(2)": -1.4, "CCSD(T)": -1.2}, "spread_across_methods_in_powers_of_ten": 0.4, "in_ωB97M-V": {"set_by": "the products' parting", "ΔH_kJ_per_mol": 87, "log10_of_the_prefactor_of_exp(−ΔH/RT)_per_s": 8.4}}, "300 °C": {"log10_of_the_rate_per_s": {"ωB97M-V": 0.5, "PBE0-D3(BJ)": 0.5, "r²SCAN-D4": 0.2, "ωB97M(2)": 0.3, "CCSD(T)": 0.5}, "spread_across_methods_in_powers_of_ten": 0.3, "in_ωB97M-V": {"set_by": "the products' parting", "ΔH_kJ_per_mol": 87, "log10_of_the_prefactor_of_exp(−ΔH/RT)_per_s": 8.5}}, "400 °C": {"log10_of_the_rate_per_s": {"ωB97M-V": 1.7, "PBE0-D3(BJ)": 1.7, "r²SCAN-D4": 1.4, "ωB97M(2)": 1.6, "CCSD(T)": 1.7}, "spread_across_methods_in_powers_of_ten": 0.3, "in_ωB97M-V": {"set_by": "the products' parting", "ΔH_kJ_per_mol": 87, "log10_of_the_prefactor_of_exp(−ΔH/RT)_per_s": 8.5}}}, "species": [{"species": "La(OEt)3", "name": "triethoxolanthanum", "formula": "C6H15LaO3", "spin": "singlet", "starts_relaxed": {"by the learned potential": 56, "by DFT, until clearly higher": 3}, "in_PBE0-D3(BJ)": {"bonds_to_the_centre": [{"ligand": "OEt", "count": 3, "distances_Å": {"La–O": 2.143}, "bond_order": 1.0, "relaxed_force_constant_N_per_m": 229, "ligand's_intrinsic_charge_e": -0.41}], "angles_degrees": {"O–La–O": [111, 113]}, "centre's_charge_e": {"intrinsic": 1.24, "Bader": 2.15}, "dipole_moment_D": 2.75, "highest_filled_level_eV": -6.98, "orbital_gap_eV": 5.83, "zero_point_energy_kJ_per_mol": 544.5, "entropy_at_298_K_J_per_mol_K": 560, "strongest_harmonic_infrared_bands_[cm⁻¹,km/mol]": [[354, 222], [920, 146], [1165, 1052], [2974, 397], [3117, 242]], "atoms_Å": "La 0.000 0.000 0.000; C -1.637 0.452 3.796; C -1.375 1.582 2.819; O -0.866 1.114 1.613; H -2.048 0.832 4.735; H -0.711 -0.083 4.020; H -2.348 -0.261 3.373; H -2.310 2.132 2.641; H -0.674 2.298 3.271; C -2.149 -3.336 1.381; C -1.281 -3.270 0.140; O -0.801 -1.986 -0.090; H -3.006 -2.666 1.283; H -2.521 -4.350 1.547; H -1.580 -3.030 2.262; H -1.862 -3.611 -0.729; H -0.442 -3.973 0.245; C 3.835 -1.119 1.238; C 3.513 -0.062 0.200; O 2.145 0.051 -0.018; H 4.913 -1.200 1.396; H 3.460 -2.094 0.919; H 3.368 -0.870 2.194; H 4.022 -0.314 -0.742; H 3.924 0.904 0.527"}}, {"species": "NH3", "name": "ammonia", "formula": "H3N", "smiles": "N", "spin": "singlet"}, {"species": "La(NH2)(OEt)2", "name": "amidodiethoxolanthanum", "formula": "C4H12LaNO2", "spin": "singlet", "starts_relaxed": {"by the learned potential": 40, "by DFT, until clearly higher": 3}, "in_PBE0-D3(BJ)": {"bonds_to_the_centre": [{"ligand": "NH2", "count": 1, "distances_Å": {"La–N": 2.282}, "bond_order": 1.02, "relaxed_force_constant_N_per_m": 178, "ligand's_intrinsic_charge_e": -0.42}, {"ligand": "OEt", "count": 2, "distances_Å": {"La–O": 2.146}, "bond_order": 1.0, "relaxed_force_constant_N_per_m": 226, "ligand's_intrinsic_charge_e": -0.42}], "angles_degrees": {"N–La–O": [112, 113], "O–La–O": [120]}, "centre's_charge_e": {"intrinsic": 1.24, "Bader": 2.13}, "dipole_moment_D": 2.27, "highest_filled_level_eV": -6.24, "orbital_gap_eV": 5.11, "zero_point_energy_kJ_per_mol": 424.5, "entropy_at_298_K_J_per_mol_K": 508, "strongest_harmonic_infrared_bands_[cm⁻¹,km/mol]": [[469, 190], [483, 282], [1165, 556], [1192, 267], [2974, 263]], "atoms_Å": "La 0.000 0.000 0.000; N -2.175 0.156 -0.673; H -2.536 0.719 -1.436; H -2.991 -0.200 -0.186; C 2.420 3.433 0.126; C 2.012 2.668 -1.118; O 1.223 1.565 -0.815; H 1.538 3.795 0.659; H 2.986 2.789 0.804; H 3.043 4.294 -0.128; H 1.470 3.342 -1.797; H 2.914 2.346 -1.656; C 0.448 0.697 4.122; C 0.343 -0.656 3.446; O 0.185 -0.535 2.070; H 0.577 0.588 5.202; H -0.456 1.283 3.944; H 1.300 1.257 3.730; H -0.504 -1.211 3.874; H 1.245 -1.244 3.671"}}, {"species": "EtOH", "name": "ethanol", "formula": "C2H6O", "smiles": "CCO", "spin": "singlet"}], "run_times": ["search over shapes, conformers and spins, with the learned potential OrbMol-v2, 4 runs (4 to 25 atoms): 11 to 206 s each on 4 vCPUs (AMD EPYC).", "PBE0-D3(BJ) relaxations and vibrations, in the DFT code (25 atoms): 814 s on 16 vCPUs (AMD EPYC).", "single points in four functionals, with PBE0's charges and bond orders, in the DFT code, 2 runs (25 to 29 atoms): 167 to 229 s each on 16 vCPUs (AMD EPYC).", "PBE0-D3(BJ) relaxations and vibrations, in the DFT code, 2 runs (4 to 9 atoms): 7 to 13 s each on 4 vCPUs (AMD EPYC).", "single points in four functionals, with PBE0's charges and bond orders, in the DFT code, 2 runs (4 to 9 atoms): 15 to 28 s each on 4 vCPUs (AMD EPYC).", "PBE0-D3(BJ) relaxations and vibrations, in the DFT code (20 atoms): 623 s on 8 vCPUs (AMD EPYC).", "single points in four functionals, with PBE0's charges and bond orders, in the DFT code (20 atoms): 205 s on 8 vCPUs (AMD EPYC).", "PBE0 single points without and with spin–orbit coupling, in the DFT code, 3 runs (20 to 29 atoms): 15 to 27 s each on 8 vCPUs (AMD EPYC).", "CCSD(T) in a triple-zeta basis, and MP2 in a quadruple-zeta one, in the DFT code, 2 runs (25 to 29 atoms): 46 to 55 s each on one H200.", "PBE0 single points without and with spin–orbit coupling, in the DFT code, 2 runs (4 to 9 atoms): 3 to 4 s each on 4 vCPUs (AMD EPYC).", "CCSD(T) in a triple-zeta basis, and MP2 in a quadruple-zeta one, in the DFT code (4 atoms): 3 s on 4 vCPUs (AMD EPYC).", "CCSD(T) in a triple-zeta basis, and MP2 in a quadruple-zeta one, in the DFT code (20 atoms): 479 s on 32 vCPUs (AMD EPYC).", "CCSD(T) in a triple-zeta basis, and MP2 in a quadruple-zeta one, in the DFT code (9 atoms): 7 s on 8 vCPUs (AMD EPYC).", "search for the saddle point, with the learned potential OrbMol-v2 (29 atoms): 1,143 s on 4 vCPUs (AMD EPYC).", "PBE0-D3(BJ) saddle search and vibrations, in the DFT code (29 atoms): 572 s on 16 vCPUs (AMD EPYC)."]}